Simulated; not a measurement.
{"formula": "PbTeO3", "space_group": "P4_1", "property": "electric field gradients and quadrupole couplings", "method": {"name": "r²SCAN", "program": "dft", "known_error": "In our tests on 74 crystals, 83 quadrupole couplings of various elements lay typically 10% from the measured ones, and within 25% four times in five, though small ones can be far off."}, "notes": ["The gradients are for atoms at rest. Vzz is the tensor's principal value of largest size. A coupling is the size of eQVzz/h, for the isotope's tabulated quadrupole moment Q (Stone, IAEA, INDC(NDS)-0833, 2021). A site's number counts its element's sites in the structure's order.", "Spin–orbit coupling is left out, which can move the gradients at and beside Pb and Te. In our tests it moved some heavy elements' by next to nothing, and Bi's in Bi₂Se₃ by over half.", "We haven't compared a gradient at Pb with measurement, so the known error doesn't cover it.", "The remaining notes are on the crystal's structure and ground state.", "The gap in r²SCAN is typically 20 to 30% too narrow, by our tests.", "With spin–orbit coupling a gap in r²SCAN is usually too narrow, so it needn't be nearer the real one than the gap without."], "structure": {"cell": {"a": 5.363, "c": 11.998}, "sites": [["Pb", "4a", 0.2442, 0.2441, 0], ["Te", "4a", 0.2497, 0.2562, 0.4913], ["O", "4a", 0.018, 0.6143, 0.3387], ["O", "4a", 0.0634, 0.8801, 0.9521], ["O", "4a", 0.1215, 0.4773, 0.5976]], "relaxed_in": "r²SCAN", "starting_structure": "a calculated one from the Materials Project"}, "values": {"sites": {"Pb": {"Vzz_1e21_V_per_m2": -24.7, "asymmetry": 0.1}, "Te": {"Vzz_1e21_V_per_m2": -44.2, "asymmetry": 0.08}, "O1": {"Vzz_1e21_V_per_m2": 10.7, "asymmetry": 0.13, "Vzz_axis": "towards a neighbouring Te", "isotope": "17O", "quadrupole_coupling_size_MHz": 6.62, "highest_NQR_line_MHz": 1.98}, "O2": {"Vzz_1e21_V_per_m2": 11.5, "asymmetry": 0.47, "Vzz_axis": "towards a neighbouring Te", "isotope": "17O", "quadrupole_coupling_size_MHz": 7.12, "highest_NQR_line_MHz": 2.05}, "O3": {"Vzz_1e21_V_per_m2": 10.6, "asymmetry": 0.19, "Vzz_axis": "towards a neighbouring Te", "isotope": "17O", "quadrupole_coupling_size_MHz": 6.55, "highest_NQR_line_MHz": 1.95}}}, "ground_state": {"method": "r²SCAN", "program": "dft", "energy_above_hull_meV_per_atom": 0, "magnetic_order": "none"}, "notes_on_the_results": {"notes": ["By Löwdin's projections, O1's p orbital along the axis of Vzz holds 1.47 electrons, and the two across it 1.78 each on average; O2's p orbital along the axis of Vzz holds 1.45 electrons, and the two across it 1.78 each on average; O3's p orbital along the axis of Vzz holds 1.47 electrons, and the two across it 1.79 each on average. These counts move charge from anions to cations, so they compare only between sites with like neighbours, and to about 0.03 electron. In our tests such counts followed large changes of a gradient, but not always those of about 10%."]}, "run_times": {"this_property": ["r²SCAN single point with electric field gradients (20 atoms, 128 k-points): 31 s on 4 vCPUs (AMD EPYC).", "r²SCAN single point (20 atoms, 128 k-points): 42 s on 4 vCPUs (AMD EPYC).", "Together these used 4.9 vCPU-minutes."]}}